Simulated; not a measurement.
{"formula": "Na2CuV2O4F6·2H2O", "space_group": "P2_1/c", "property": "infrared spectrum", "method": {"name": "r²SCAN, from the harmonic vibrations at Γ and the Born charges, with those charges from Berry phases, and with the electronic permittivity in HSE06", "program": "dft", "known_error": "In our tests of r²SCAN on 200 measured infrared and Raman lines of 41 crystals, half of the frequencies were within 1.6% and nine in ten within 7%, soft ones worst, but no intensity was compared with a measurement; none of those tests was on a magnet."}, "notes": ["In our tests HSE06's electronic permittivity was 5% below the measured one in MnO, and 7 to 25% below PBEsol+U's in four oxides.", "By symmetry, the optical modes are 30Ag + 30Bg, seen in Raman spectra alone; and 32Au + 31Bu, seen in infrared spectra alone.", "Only a few kinds of bond are examined in naming a mode's motion, so it may also stretch others.", "The lines are at their harmonic, transverse frequencies. Stability away from Γ wasn't calculated. Intensities are areas, averaged over directions and for a mole of the formula as it's written. A relative one has the largest as 100, and is null where symmetry forbids the line. Brackets give the direction of the field that is absorbed. Only the main shares of the kinetic energy are given.", "Harmonic stretches of bonds to H lie several per cent above the real ones.", "The remaining notes are on the crystal's structure and ground state.", "r²SCAN can choose the wrong magnetic order, or give one to a crystal that really has none."], "caution": "Some of these results are doubtful; see the notes after them.", "values": {"infrared_active_lines": 63, "strongest_line_cm-1": 3581, "its_intensity_km_per_mol": 855, "total_intensity_km_per_mol": 10500, "highest_polar_longitudinal_frequency_cm-1": 3603, "lines": [{"frequency_cm-1": 56, "symmetry": "Au (∥ b)", "relative_intensity": 0, "raman_active": false, "kinetic_energy": "F 30%, V 27%, O 19%"}, {"frequency_cm-1": 70, "symmetry": "Ag", "relative_intensity": null, "raman_active": true, "kinetic_energy": "F 49%, O 40%"}, {"frequency_cm-1": 71, "symmetry": "Bu (⊥ b)", "relative_intensity": 0, "raman_active": false, "kinetic_energy": "Cu 27%, O 26%, V 25%"}, {"frequency_cm-1": 86, "symmetry": "Ag", "relative_intensity": null, "raman_active": true, "kinetic_energy": "O 41%, V 21%, F 17%"}, {"frequency_cm-1": 86, "symmetry": "Bg", "relative_intensity": null, "raman_active": true, "kinetic_energy": "Na 26%, O 26%, F 25%"}, {"frequency_cm-1": 93, "symmetry": "Au (∥ b)", "relative_intensity": 0, "raman_active": false, "kinetic_energy": "F 24%, V 23%, O 22%"}, {"frequency_cm-1": 104, "symmetry": "Bg", "relative_intensity": null, "raman_active": true, "kinetic_energy": "O 39%, V 32%, F 22%"}, {"frequency_cm-1": 106, "symmetry": "Ag", "relative_intensity": null, "raman_active": true, "kinetic_energy": "F 28%, O 27%, V 23%"}, {"frequency_cm-1": 107, "symmetry": "Au (∥ b)", "relative_intensity": 3, "raman_active": false, "kinetic_energy": "Cu 41%, F 38%"}, {"frequency_cm-1": 116, "symmetry": "Au (∥ b)", "relative_intensity": 2, "raman_active": false, "kinetic_energy": "O 29%, Cu 25%, F 23%"}, {"frequency_cm-1": 117, "symmetry": "Bu (⊥ b)", "relative_intensity": 6, "raman_active": false, "kinetic_energy": "Cu 37%, F 32%, O 21%"}, {"frequency_cm-1": 120, "symmetry": "Bu (⊥ b)", "relative_intensity": 10, "raman_active": false, "kinetic_energy": "Na 45%, F 27%, O 19%"}, {"frequency_cm-1": 126, "symmetry": "Bu (⊥ b)", "relative_intensity": 6, "raman_active": false, "kinetic_energy": "Cu 46%, F 38%"}, {"frequency_cm-1": 127, "symmetry": "Au (∥ b)", "relative_intensity": 2, "raman_active": false, "kinetic_energy": "Na 32%, O 27%, F 20%"}, {"frequency_cm-1": 129, "symmetry": "Ag", "relative_intensity": null, "raman_active": true, "kinetic_energy": "O 38%, Na 28%, F 22%"}, {"frequency_cm-1": 142, "symmetry": "Au (∥ b)", "relative_intensity": 2, "raman_active": false, "kinetic_energy": "Na 34%, O 29%, F 23%"}, {"frequency_cm-1": 143, "symmetry": "Bg", "relative_intensity": null, "raman_active": true, "kinetic_energy": "F 49%, O 28%"}, {"frequency_cm-1": 147, "symmetry": "Ag", "relative_intensity": null, "raman_active": true, "kinetic_energy": "Na 52%, O 29%, V 16%"}, {"frequency_cm-1": 150, "symmetry": "Bg", "relative_intensity": null, "raman_active": true, "kinetic_energy": "Na 49%, O 36%"}, {"frequency_cm-1": 151, "symmetry": "Bu (⊥ b)", "relative_intensity": 10, "raman_active": false, "kinetic_energy": "F 44%, Na 20%, O 18%"}, {"frequency_cm-1": 152, "symmetry": "Au (∥ b)", "relative_intensity": 5, "raman_active": false, "kinetic_energy": "Na 32%, O 25%, Cu 18%"}, {"frequency_cm-1": 155, "symmetry": "Bg", "relative_intensity": null, "raman_active": true, "kinetic_energy": "O 44%, F 34%"}, {"frequency_cm-1": 163, "symmetry": "Bg", "relative_intensity": null, "raman_active": true, "kinetic_energy": "O 35%, Na 33%, F 17%"}, {"frequency_cm-1": 164, "symmetry": "Au (∥ b)", "relative_intensity": 5, "raman_active": false, "kinetic_energy": "Na 37%, O 24%, F 23%"}, {"frequency_cm-1": 166, "symmetry": "Bu (⊥ b)", "relative_intensity": 2, "raman_active": false, "kinetic_energy": "O 53%, Cu 16%"}, {"frequency_cm-1": 169, "symmetry": "Bu (⊥ b)", "relative_intensity": 2, "raman_active": false, "kinetic_energy": "Na 32%, Cu 29%, F 20%"}, {"frequency_cm-1": 170, "symmetry": "Ag", "relative_intensity": null, "raman_active": true, "kinetic_energy": "O 45%, F 23%, Na 16%"}, {"frequency_cm-1": 174, "symmetry": "Au (∥ b)", "relative_intensity": 14, "raman_active": false, "kinetic_energy": "O 43%, Cu 40%"}, {"frequency_cm-1": 190, "symmetry": "Au (∥ b)", "relative_intensity": 3, "raman_active": false, "kinetic_energy": "F 32%, O 31%"}, {"frequency_cm-1": 192, "symmetry": "Bg", "relative_intensity": null, "raman_active": true, "kinetic_energy": "O 63%, F 20%"}, {"frequency_cm-1": 192, "symmetry": "Bu (⊥ b)", "relative_intensity": 3, "raman_active": false, "kinetic_energy": "O 55%"}, {"frequency_cm-1": 198, "symmetry": "Ag", "relative_intensity": null, "raman_active": true, "kinetic_energy": "F 72%"}, {"frequency_cm-1": 204, "symmetry": "Ag", "relative_intensity": null, "raman_active": true, "kinetic_energy": "Na 52%, O 20%, F 17%"}, {"frequency_cm-1": 206, "symmetry": "Bu (⊥ b)", "relative_intensity": 4, "raman_active": false, "kinetic_energy": "O 49%, Na 16%", "motion": "shifts H₂O groups"}, {"frequency_cm-1": 212, "symmetry": "Ag", "relative_intensity": null, "raman_active": true, "kinetic_energy": "Na 55%, F 22%"}, {"frequency_cm-1": 213, "symmetry": "Bg", "relative_intensity": null, "raman_active": true, "kinetic_energy": "F 46%, Na 25%, O 20%"}, {"frequency_cm-1": 219, "symmetry": "Bu (⊥ b)", "relative_intensity": 9, "raman_active": false, "kinetic_energy": "O 45%, Na 23%"}, {"frequency_cm-1": 224, "symmetry": "Au (∥ b)", "relative_intensity": 6, "raman_active": false, "kinetic_energy": "F 49%, Na 25%, O 16%"}, {"frequency_cm-1": 225, "symmetry": "Bg", "relative_intensity": null, "raman_active": true, "kinetic_energy": "F 54%, O 26%"}, {"frequency_cm-1": 226, "symmetry": "Ag", "relative_intensity": null, "raman_active": true, "kinetic_energy": "O 32%, Na 27%, F 22%"}, {"frequency_cm-1": 231, "symmetry": "Au (∥ b)", "relative_intensity": 18, "raman_active": false, "kinetic_energy": "Na 32%, H 22%, Cu 21%"}, {"frequency_cm-1": 232, "symmetry": "Bg", "relative_intensity": null, "raman_active": true, "kinetic_energy": "F 47%, Na 41%"}, {"frequency_cm-1": 236, "symmetry": "Ag", "relative_intensity": null, "raman_active": true, "kinetic_energy": "F 69%, O 20%"}, {"frequency_cm-1": 237, "symmetry": "Bg", "relative_intensity": null, "raman_active": true, "kinetic_energy": "F 49%, O 33%"}, {"frequency_cm-1": 242, "symmetry": "Ag", "relative_intensity": null, "raman_active": true, "kinetic_energy": "F 51%, O 25%"}, {"frequency_cm-1": 242, "symmetry": "Bu (⊥ b)", "relative_intensity": 16, "raman_active": false, "kinetic_energy": "F 40%, Na 36%, O 15%"}, {"frequency_cm-1": 244, "symmetry": "Bg", "relative_intensity": null, "raman_active": true, "kinetic_energy": "F 49%, O 26%"}, {"frequency_cm-1": 249, "symmetry": "Au (∥ b)", "relative_intensity": 0, "raman_active": false, "kinetic_energy": "F 77%"}, {"frequency_cm-1": 252, "symmetry": "Bu (⊥ b)", "relative_intensity": 5, "raman_active": false, "kinetic_energy": "F 63%, Na 18%"}, {"frequency_cm-1": 255, "symmetry": "Au (∥ b)", "relative_intensity": 0, "raman_active": false, "kinetic_energy": "O 43%, F 30%"}, {"frequency_cm-1": 262, "symmetry": "Bg", "relative_intensity": null, "raman_active": true, "kinetic_energy": "O 45%, Na 40%"}, {"frequency_cm-1": 271, "symmetry": "Bu (⊥ b)", "relative_intensity": 18, "raman_active": false, "kinetic_energy": "F 51%, V 18%, O 17%"}, {"frequency_cm-1": 277, "symmetry": "Ag", "relative_intensity": null, "raman_active": true, "kinetic_energy": "O 59%, V 21%"}, {"frequency_cm-1": 283, "symmetry": "Ag", "relative_intensity": null, "raman_active": true, "kinetic_energy": "F 42%, O 28%, H 23%"}, {"frequency_cm-1": 284, "symmetry": "Bg", "relative_intensity": null, "raman_active": true, "kinetic_energy": "F 46%, O 29%, Na 21%"}, {"frequency_cm-1": 291, "symmetry": "Au (∥ b)", "relative_intensity": 16, "raman_active": false, "kinetic_energy": "F 51%, Na 25%"}, {"frequency_cm-1": 294, "symmetry": "Bu (⊥ b)", "relative_intensity": 7, "raman_active": false, "kinetic_energy": "F 50%, Na 36%"}, {"frequency_cm-1": 312, "symmetry": "Ag", "relative_intensity": null, "raman_active": true, "kinetic_energy": "F 40%, O 40%"}, {"frequency_cm-1": 319, "symmetry": "Bu (⊥ b)", "relative_intensity": 5, "raman_active": false, "kinetic_energy": "O 53%, F 36%"}, {"frequency_cm-1": 324, "symmetry": "Au (∥ b)", "relative_intensity": 0, "raman_active": false, "kinetic_energy": "O 48%, F 45%"}, {"frequency_cm-1": 328, "symmetry": "Ag", "relative_intensity": null, "raman_active": true, "kinetic_energy": "F 51%, O 34%"}, {"frequency_cm-1": 328, "symmetry": "Au (∥ b)", "relative_intensity": 9, "raman_active": false, "kinetic_energy": "O 40%, H 31%, F 19%"}, {"frequency_cm-1": 334, "symmetry": "Bg", "relative_intensity": null, "raman_active": true, "kinetic_energy": "F 50%, O 32%"}, {"frequency_cm-1": 340, "symmetry": "Bu (⊥ b)", "relative_intensity": 2, "raman_active": false, "kinetic_energy": "F 91%"}, {"frequency_cm-1": 342, "symmetry": "Bg", "relative_intensity": null, "raman_active": true, "kinetic_energy": "O 50%, F 35%"}, {"frequency_cm-1": 345, "symmetry": "Au (∥ b)", "relative_intensity": 2, "raman_active": false, "kinetic_energy": "F 87%"}, {"frequency_cm-1": 354, "symmetry": "Bu (⊥ b)", "relative_intensity": 2, "raman_active": false, "kinetic_energy": "O 47%, F 23%, V 21%"}, {"frequency_cm-1": 358, "symmetry": "Ag", "relative_intensity": null, "raman_active": true, "kinetic_energy": "O 57%, F 33%"}, {"frequency_cm-1": 360, "symmetry": "Au (∥ b)", "relative_intensity": 1, "raman_active": false, "kinetic_energy": "O 34%, F 32%, V 18%"}, {"frequency_cm-1": 363, "symmetry": "Bg", "relative_intensity": null, "raman_active": true, "kinetic_energy": "F 63%, O 29%"}, {"frequency_cm-1": 364, "symmetry": "Bu (⊥ b)", "relative_intensity": 25, "raman_active": false, "kinetic_energy": "F 80%"}, {"frequency_cm-1": 367, "symmetry": "Ag", "relative_intensity": null, "raman_active": true, "kinetic_energy": "F 59%, O 26%"}, {"frequency_cm-1": 369, "symmetry": "Au (∥ b)", "relative_intensity": 4, "raman_active": false, "kinetic_energy": "F 70%, O 17%"}, {"frequency_cm-1": 379, "symmetry": "Bu (⊥ b)", "relative_intensity": 10, "raman_active": false, "kinetic_energy": "O 57%, Cu 23%"}, {"frequency_cm-1": 387, "symmetry": "Au (∥ b)", "relative_intensity": 0, "raman_active": false, "kinetic_energy": "O 59%, F 19%, V 15%"}, {"frequency_cm-1": 389, "symmetry": "Bu (⊥ b)", "relative_intensity": 16, "raman_active": false, "kinetic_energy": "O 49%, F 23%, V 22%"}, {"frequency_cm-1": 389, "symmetry": "Bg", "relative_intensity": null, "raman_active": true, "kinetic_energy": "F 49%, O 44%"}, {"frequency_cm-1": 390, "symmetry": "Ag", "relative_intensity": null, "raman_active": true, "kinetic_energy": "O 48%, F 38%"}, {"frequency_cm-1": 403, "symmetry": "Bg", "relative_intensity": null, "raman_active": true, "kinetic_energy": "O 41%, F 36%, V 18%"}, {"frequency_cm-1": 403, "symmetry": "Ag", "relative_intensity": null, "raman_active": true, "kinetic_energy": "O 42%, F 40%, V 15%"}, {"frequency_cm-1": 412, "symmetry": "Au (∥ b)", "relative_intensity": 0, "raman_active": false, "kinetic_energy": "O 57%, Cu 23%"}, {"frequency_cm-1": 431, "symmetry": "Ag", "relative_intensity": null, "raman_active": true, "kinetic_energy": "F 54%, O 43%"}, {"frequency_cm-1": 438, "symmetry": "Bg", "relative_intensity": null, "raman_active": true, "kinetic_energy": "F 52%, O 43%"}, {"frequency_cm-1": 453, "symmetry": "Au (∥ b)", "relative_intensity": 0, "raman_active": false, "kinetic_energy": "O 73%"}, {"frequency_cm-1": 453, "symmetry": "Bu (⊥ b)", "relative_intensity": 9, "raman_active": false, "kinetic_energy": "O 69%"}, {"frequency_cm-1": 489, "symmetry": "Bu (⊥ b)", "relative_intensity": 89, "raman_active": false, "kinetic_energy": "F 44%, H 33%"}, {"frequency_cm-1": 515, "symmetry": "Ag", "relative_intensity": null, "raman_active": true, "kinetic_energy": "F 58%, V 35%"}, {"frequency_cm-1": 515, "symmetry": "Au (∥ b)", "relative_intensity": 8, "raman_active": false, "kinetic_energy": "F 77%, V 19%"}, {"frequency_cm-1": 517, "symmetry": "Bu (⊥ b)", "relative_intensity": 65, "raman_active": false, "kinetic_energy": "F 78%, V 18%"}, {"frequency_cm-1": 525, "symmetry": "Bg", "relative_intensity": null, "raman_active": true, "kinetic_energy": "F 51%, H 23%, V 17%"}, {"frequency_cm-1": 529, "symmetry": "Bg", "relative_intensity": null, "raman_active": true, "kinetic_energy": "F 58%, H 27%"}, {"frequency_cm-1": 548, "symmetry": "Ag", "relative_intensity": null, "raman_active": true, "kinetic_energy": "F 77%, V 15%"}, {"frequency_cm-1": 571, "symmetry": "Bg", "relative_intensity": null, "raman_active": true, "kinetic_energy": "H 35%, F 31%, V 29%"}, {"frequency_cm-1": 594, "symmetry": "Bu (⊥ b)", "relative_intensity": 15, "raman_active": false, "kinetic_energy": "H 50%, F 24%, V 20%"}, {"frequency_cm-1": 612, "symmetry": "Au (∥ b)", "relative_intensity": 28, "raman_active": false, "kinetic_energy": "F 55%, V 42%"}, {"frequency_cm-1": 710, "symmetry": "Ag", "relative_intensity": null, "raman_active": true, "kinetic_energy": "H 89%", "motion": "turns H₂O groups"}, {"frequency_cm-1": 716, "symmetry": "Au (∥ b)", "relative_intensity": 76, "raman_active": false, "kinetic_energy": "H 88%", "motion": "turns H₂O groups"}, {"frequency_cm-1": 776, "symmetry": "Bu (⊥ b)", "relative_intensity": 11, "raman_active": false, "kinetic_energy": "H 73%, O 20%", "motion": "turns H₂O groups"}, {"frequency_cm-1": 777, "symmetry": "Bg", "relative_intensity": null, "raman_active": true, "kinetic_energy": "H 88%", "motion": "turns H₂O groups"}, {"frequency_cm-1": 813, "symmetry": "Bu (⊥ b)", "relative_intensity": 42, "raman_active": false, "kinetic_energy": "H 77%, O 18%", "motion": "turns H₂O groups"}, {"frequency_cm-1": 816, "symmetry": "Au (∥ b)", "relative_intensity": 94, "raman_active": false, "kinetic_energy": "O 54%, H 30%", "motion": "stretches V–O"}, {"frequency_cm-1": 823, "symmetry": "Ag", "relative_intensity": null, "raman_active": true, "kinetic_energy": "H 47%, O 41%", "motion": "stretches V–O"}, {"frequency_cm-1": 843, "symmetry": "Bg", "relative_intensity": null, "raman_active": true, "kinetic_energy": "O 69%, V 20%", "motion": "stretches V–O"}, {"frequency_cm-1": 844, "symmetry": "Bg", "relative_intensity": null, "raman_active": true, "kinetic_energy": "H 81%", "motion": "turns H₂O groups"}, {"frequency_cm-1": 848, "symmetry": "Bu (⊥ b)", "relative_intensity": 37, "raman_active": false, "kinetic_energy": "O 56%, H 30%", "motion": "stretches V–O"}, {"frequency_cm-1": 848, "symmetry": "Ag", "relative_intensity": null, "raman_active": true, "kinetic_energy": "H 49%, O 39%", "motion": "stretches V–O"}, {"frequency_cm-1": 869, "symmetry": "Au (∥ b)", "relative_intensity": 58, "raman_active": false, "kinetic_energy": "H 65%, O 26%", "motion": "turns H₂O groups"}, {"frequency_cm-1": 993, "symmetry": "Au (∥ b)", "relative_intensity": 44, "raman_active": false, "kinetic_energy": "O 76%, V 23%", "motion": "stretches V–O"}, {"frequency_cm-1": 995, "symmetry": "Bu (⊥ b)", "relative_intensity": 48, "raman_active": false, "kinetic_energy": "O 74%, V 22%", "motion": "stretches V–O"}, {"frequency_cm-1": 1006, "symmetry": "Bg", "relative_intensity": null, "raman_active": true, "kinetic_energy": "O 75%, V 22%", "motion": "stretches V–O"}, {"frequency_cm-1": 1006, "symmetry": "Ag", "relative_intensity": null, "raman_active": true, "kinetic_energy": "O 77%, V 23%", "motion": "stretches V–O"}, {"frequency_cm-1": 1595, "symmetry": "Bu (⊥ b)", "relative_intensity": 37, "raman_active": false, "kinetic_energy": "H 93%", "motion": "bends H₂O groups"}, {"frequency_cm-1": 1603, "symmetry": "Bg", "relative_intensity": null, "raman_active": true, "kinetic_energy": "H 93%", "motion": "bends H₂O groups"}, {"frequency_cm-1": 1628, "symmetry": "Ag", "relative_intensity": null, "raman_active": true, "kinetic_energy": "H 93%", "motion": "bends H₂O groups"}, {"frequency_cm-1": 1630, "symmetry": "Au (∥ b)", "relative_intensity": 11, "raman_active": false, "kinetic_energy": "H 94%", "motion": "bends H₂O groups"}, {"frequency_cm-1": 3498, "symmetry": "Au (∥ b)", "relative_intensity": 32, "raman_active": false, "kinetic_energy": "H 96%", "motion": "stretches O–H symmetrically"}, {"frequency_cm-1": 3498, "symmetry": "Ag", "relative_intensity": null, "raman_active": true, "kinetic_energy": "H 96%", "motion": "stretches O–H symmetrically"}, {"frequency_cm-1": 3545, "symmetry": "Bu (⊥ b)", "relative_intensity": 92, "raman_active": false, "kinetic_energy": "H 95%", "motion": "stretches O–H"}, {"frequency_cm-1": 3546, "symmetry": "Bg", "relative_intensity": null, "raman_active": true, "kinetic_energy": "H 95%", "motion": "stretches O–H"}, {"frequency_cm-1": 3581, "symmetry": "Au (∥ b)", "relative_intensity": 100, "raman_active": false, "kinetic_energy": "H 93%", "motion": "stretches O–H antisymmetrically"}, {"frequency_cm-1": 3582, "symmetry": "Ag", "relative_intensity": null, "raman_active": true, "kinetic_energy": "H 93%", "motion": "stretches O–H antisymmetrically"}, {"frequency_cm-1": 3594, "symmetry": "Bu (⊥ b)", "relative_intensity": 81, "raman_active": false, "kinetic_energy": "H 93%", "motion": "stretches O–H"}, {"frequency_cm-1": 3600, "symmetry": "Bg", "relative_intensity": null, "raman_active": true, "kinetic_energy": "H 94%", "motion": "stretches O–H"}]}, "structure": {"cell": {"a": 8.105, "b": 5.248, "c": 10.224, "beta": 88.71}, "sites": [["Na", "4e", 0.4498, 0.0427, 0.836], ["Cu", "2a", 0, 0, 0], ["V", "4e", 0.2881, 0.5478, 0.995], ["O", "4e", 0.0413, 0.5845, 0.6909], ["O", "4e", 0.1379, 0.1355, 0.5362], ["O", "4e", 0.2021, 0.6729, 0.4516], ["H", "4e", -0.0143, 0.567, 0.2575], ["H", "4e", 0.1594, 0.6116, 0.7026], ["F", "4e", 0.3285, 0.0739, 0.3259], ["F", "4e", 0.3351, 0.6617, 0.1654], ["F", "4e", 0.4676, 0.2181, 0.5385]], "relaxed_in": "r²SCAN", "starting_structure": "a calculated one from the Materials Project"}, "ground_state": {"method": "r²SCAN", "program": "dft", "energy_above_hull_meV_per_atom": 0, "magnetic_order": "ferromagnetic", "kind_of_order_is_decided_in_this_method": false}, "notes_on_the_results": {"notes": ["The second strongest line, at 816 cm⁻¹, is 94% as strong as the strongest, so a small error could make them change places.", "The Born charges, as means over directions and each element's atoms, are 1.19 for Na, 2.06 for Cu, 3.93 for V, −1.24 for O, 0.54 for H and −1.17 for F. A line's dipole needn't follow from the mean Born charges, since their principal values run from 1.51 to 2.65 for Cu, from −3.23 to −0.44 for O, from 0.30 to 0.88 for H and from −2.13 to −0.50 for F.", "The remaining notes are on the crystal's structure and ground state.", "The magnetic order is undecided, since the lowest states are too close to rank with confidence.", "Without a U, the gap in r²SCAN of a compound with moments on an open d shell can be several times too narrow."]}, "run_times": {"this_property": ["r²SCAN finite-difference Γ-point phonons with their ground state (42 atoms, 48 k-points, spin-polarised): 18 min on 16 vCPUs (AMD EPYC).", "r²SCAN single point with Berry-phase polarisation, 64 runs (42 atoms, 140 k-points, spin-polarised): 69 s to 5.7 min each on 16 vCPUs, summing to 3.1 h.", "HSE06 single point (42 atoms, 24 k-points, spin-polarised): 2.0 min on 16 vCPUs (Intel Xeon).", "HSE06 DFPT permittivity and Born charges with their ground state (42 atoms, 24 k-points, further k-points of its own for the field's response, spin-polarised): 23 min on 32 vCPUs (Intel Xeon).", "Together these used 68 vCPU-hours."]}}